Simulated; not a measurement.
{"material": "ErZn₁₂ on α-Ga₂O₃(0001)", "family": "contacts to zinc oxide and gallium oxide", "design": {"semiconductor": "alpha-Ga2O3", "face": "(0001)", "contact": "ErZn12"}, "name": "ErZn₁₂ on α-Ga₂O₃(0001)", "semiconductor": "alpha-Ga2O3", "semiconductor_face": "(0001)", "contact": "ErZn12", "contact_structure": "relaxed from COD 1524775", "contact_space_group": "I4/mmm", "spin": "none, so any magnetic order is left out", "terminating_element": null, "segregated_element": null, "method": "Periodic cells of alternating semiconductor and contact, each with two interfaces and its own orientation of the contact, which takes the strain. The learned potential PET-MAD chose each cell's endings and arrangement. Our DFT code then relaxed all but the semiconductor's middle in r²SCAN (PAW, 480 eV). A barrier joins r²SCAN's Fermi level to the bulk's HSE06 band edges through the electrostatic potential in that middle, with spin–orbit coupling in the valence edge. It and the interface energy are means of the cell's two interfaces. The interface energy is against the bulk semiconductor and the strained contact, whose strain energy is the learned potential's, at the chemical potentials given, which are in the middle of any range that is left free, and against the pure element for any added atoms. That with no reservoir has each cell at the potentials that favour it least, of those that the two crystals allow. A relaxation has settled once its forces are under 0.12 eV/Å and the next step promises under 0.03 eV, or once they are under 0.35 eV/Å and two steps have gained under 0.03 eV.", "check_against_measurements": {"summary": "This method failed its comparison with measurements on such contacts. Against published electron barriers of 28 contacts on ZnO and β-Ga₂O₃, it was 0.57 eV off (root mean square), and 0.28 eV too low on average. The difference between two contacts was 0.75 eV off, which is worse than the 0.25 eV of predicting none, as it makes barriers vary with the metal far more than measured ones do. Compounds and interface energies are unchecked. That comparison came before the search was made to favour stoichiometric faces, and a rerun of most of its cases was still worse than predicting none. The calculated gaps of ZnO and β-Ga₂O₃ are only 2.50 and 4.19 eV, against a measured 3.35 (as quoted in Allen's thesis, University of Canterbury, 2008) and 4.88 (as quoted by Mock et al., Physical Review B 96, 245205, 2017), so hole barriers are probably too low. So these values are this method's, and aren't known to be a real contact's.", "properties": {}}, "known_limit": "Where our DFT code holds a lanthanide's 4f shell in the core, it uses pslibrary's PAW files with an added f projector. That projector was set by agreement with VASP, so a repeat in VASP isn't wholly independent.", "notes": ["with one cell, the barrier is that of the arrangement found, and another search could give a different one", "the 4f electrons of Er are held in the core, as for a trivalent atom", "every interface is clean and at 0 K; the search lets the outer 3 to 4 Å of each crystal mix, which for a reactive metal can take up most or all of the contact, as that may be only 11 Å thick", "the search is short and can miss the lowest arrangement, and the barriers have no image lowering or band bending", "the k-mesh is shifted to leave out the zone's centre, so states at a band's very edge aren't sampled; a negative barrier means that the Fermi level lies in the band, and its size is rough", "VASP supplied the band edges' small steps from the k-mesh to the true extrema, and the spin–orbit shift", "the learned potential was given Y in place of Er", "in choosing the cells, any more or less O than a stoichiometric face has was priced at whichever end of the semiconductor's range of chemical potentials favours it least"], "caution": "Some of these results are doubtful; see the notes after them.", "electron_barrier_eV": 0.08, "hole_barrier_eV": 4.54, "hse06_band_gap_eV": 4.62, "interface_energy_J_per_m2": 0.23, "interface_energy_with_no_reservoir_J_per_m2": 0.99, "values_are": "means over the cells", "cells_without_a_result": 0, "barrier_standard_error_eV": 0.27, "barrier_standard_error_is": "from the 0.27 eV by which such a contact's cells usually scatter", "chemical_potentials_against_the_elements_eV": {"Ga": -2.59, "O": -1.72, "Er": -1.35, "Zn": -0.11}, "cells": [{"contact_face": "(100)", "contact_strains_percent": [-0.9, -2.7], "area_angstrom2": 43.0, "formula": "Er5Ga40O61Zn39", "electron_barrier_eV": 0.08, "hole_barrier_eV": 4.54, "interface_energy_J_per_m2": 0.23, "rough_electron_barriers_at_the_semiconductors_upper_and_lower_faces_from_the_field_in_its_middle_eV": [-0.07, 0.24], "k_mesh": [6, 4, 1], "largest_force_eV_per_angstrom": 0.056, "relaxation_settled": true, "thickest_mixed_layer_angstrom": 0.5, "contact_atoms": 44, "contact_atoms_over_3.6_angstrom_from_the_semiconductors": 34, "structure_from_the_learned_potential": {"lattice_angstrom": [[4.984, 0.0, 0.0], [0.0, 8.633, 0.0], [-0.418, 0.447, 39.694]], "species": ["Zn", "Zn", "Zn", "Zn", "Zn", "Zn", "Zn", "Zn", "Zn", "Zn", "Er", "Zn", "Ga", "Ga", "O", "O", "O", "O", "O", "O", "Ga", "Ga", "Ga", "Ga", "O", "O", "O", "O", "O", "O", "Ga", "Ga", "Ga", "Ga", "O", "O", "O", "O", "O", "O", "Ga", "Ga", "Ga", "Ga", "O", "O", "O", "O", "O", "O", "Ga", "Ga", "Ga", "Ga", "O", "O", "O", "O", "O", "O", "Ga", "Ga", "Ga", "Ga", "O", "O", "O", "O", "O", "O", "Ga", "Ga", "Ga", "Ga", "O", "O", "O", "O", "O", "O", "Ga", "Ga", "Ga", "Ga", "O", "O", "O", "O", "O", "O", "Ga", "Ga", "Ga", "Ga", "O", "O", "O", "O", "O", "O", "Ga", "Ga", "Ga", "Ga", "O", "O", "O", "O", "O", "O", "Ga", "Ga", "Er", "O", "Er", "Zn", "Zn", "Zn", "Zn", "Zn", "Zn", "Zn", "Zn", "Zn", "Zn", "Zn", "Zn", "Zn", "Zn", "Zn", "Zn", "Er", "Zn", "Zn", "Zn", "Zn", "Zn", "Zn", "Zn", "Zn", "Zn", "Zn", "Zn", "Zn", "Er"], "cartesian_positions_angstrom": [[0.639, 6.119, -14.676], [0.45, 1.714, -14.37], [2.072, 8.4, -14.26], [4.277, 3.931, -13.709], [1.82, 3.922, -13.726], [3.148, 6.136, -13.65], [4.641, 8.213, -13.014], [3.016, 1.714, -12.897], [0.576, 2.507, -11.992], [2.138, 7.799, -11.961], [0.036, 5.728, -10.83], [2.488, 1.456, -10.46], [0.038, 2.823, -9.669], [2.47, 7.246, -9.648], [4.171, 4.45, -9.12], [4.276, 7.095, -9.122], [1.53, 5.684, -9.099], [4.018, 1.394, -9.01], [1.777, 2.769, -8.946], [1.702, 0.152, -8.936], [2.508, 4.313, -8.126], [4.973, -0.001, -8.107], [0.008, 5.746, -7.61], [2.486, 1.446, -7.559], [3.251, 5.648, -6.822], [0.763, 7.296, -6.796], [0.968, 4.319, -6.783], [3.47, 8.62, -6.761], [3.268, 3.015, -6.749], [0.752, 1.311, -6.724], [0.007, 2.882, -5.889], [2.487, 7.188, -5.899], [4.98, 0.007, -5.288], [2.496, 4.309, -5.299], [1.738, 8.5, -4.512], [4.219, 1.572, -4.499], [1.514, 2.877, -4.508], [4.233, 4.2, -4.516], [1.736, 5.88, -4.525], [4.01, 7.185, -4.519], [2.492, 1.439, -3.657], [0.0, 5.755, -3.657], [0.0, 2.878, -3.064], [2.492, 7.194, -3.064], [0.757, 4.445, -2.24], [3.249, 2.75, -2.24], [0.979, 1.439, -2.24], [3.249, 0.128, -2.24], [0.757, 7.066, -2.24], [3.471, 5.755, -2.24], [2.492, 4.316, -1.417], [0.0, 0.0, -1.417], [2.492, 1.439, -0.823], [0.0, 5.755, -0.823], [4.228, 1.311, 0.0], [1.736, 3.006, 0.0], [4.005, 4.316, 0.0], [1.736, 5.627, 0.0], [4.228, 7.322, 0.0], [1.513, 8.633, 0.0], [0.0, 2.878, 0.823], [2.492, 7.194, 0.823], [2.492, 4.316, 1.417], [4.984, 8.633, 1.417], [3.249, 5.884, 2.24], [0.757, 4.188, 2.24], [3.471, 2.878, 2.24], [0.757, 1.567, 2.24], [3.249, 8.505, 2.24], [0.979, 7.194, 2.24], [0.0, 5.755, 3.064], [2.492, 1.439, 3.064], [0.0, 2.878, 3.657], [2.492, 7.194, 3.657], [1.733, 2.749, 4.51], [4.232, 4.44, 4.516], [1.516, 5.76, 4.512], [4.224, 7.059, 4.509], [1.738, 0.125, 4.506], [4.006, 1.448, 4.508], [2.491, 4.317, 5.295], [4.983, 8.632, 5.282], [0.002, 5.75, 5.899], [2.493, 1.441, 5.89], [3.478, 0.005, 6.735], [0.77, 1.311, 6.755], [0.977, 4.315, 6.764], [0.761, 7.306, 6.761], [3.252, 5.62, 6.771], [3.241, 3.007, 6.775], [0.001, 2.876, 7.526], [2.503, 7.198, 7.528], [4.984, 8.617, 8.111], [2.497, 4.322, 8.142], [1.732, 8.498, 8.973], [4.232, 1.546, 8.981], [3.984, 7.205, 8.991], [1.53, 2.877, 9.047], [1.705, 5.801, 9.078], [4.232, 4.203, 9.078], [2.501, 1.402, 9.788], [4.935, 5.805, 9.905], [0.009, 2.815, 10.33], [2.473, 7.204, 10.35], [0.806, 7.015, 11.193], [3.271, 2.732, 11.197], [3.449, 5.83, 11.271], [0.938, 1.384, 11.264], [3.233, 0.107, 11.277], [0.652, 4.176, 11.58], [2.477, 4.373, 11.638], [-0.007, 8.483, 11.948], [2.464, 1.556, 12.938], [2.682, 3.866, 13.502], [4.941, 4.197, 13.756], [1.224, 7.483, 14.08], [3.651, 7.549, 14.23], [4.955, 1.1, 14.489], [2.456, 5.498, 14.955], [0.033, 6.404, 16.047], [1.391, 0.088, 16.526], [0.073, 2.273, 16.617], [3.878, 0.021, 16.766], [3.775, 4.38, 16.904], [1.274, 4.39, 16.916], [2.528, 6.59, 17.402], [2.553, 2.222, 17.733], [0.025, 3.52, 19.129], [2.535, 4.658, 19.159], [0.069, 0.972, 19.012], [2.531, 8.537, 19.021], [0.045, 6.57, 19.2], [2.546, 2.24, 20.383], [2.537, 6.56, 21.043], [3.78, 4.402, 21.41], [1.283, 4.407, 21.386], [3.783, 0.092, 21.314], [1.283, 0.08, 21.283], [0.06, 2.232, 21.575], [0.032, 6.572, 22.324], [2.598, 7.734, 23.458], [-0.04, 0.267, 23.622], [2.532, 5.238, 23.662], [0.062, 4.138, 23.644], [2.543, 2.241, 23.46]]}, "structure_relaxed_in_r2scan": {"lattice_angstrom": [[4.984, 0.0, 0.0], [0.0, 8.633, 0.0], [-0.426, 0.464, 39.65]], "species": ["Zn", "Zn", "Zn", "Zn", "Zn", "Zn", "Zn", "Zn", "Zn", "Zn", "Er", "Zn", "Ga", "Ga", "O", "O", "O", "O", "O", "O", "Ga", "Ga", "Ga", "Ga", "O", "O", "O", "O", "O", "O", "Ga", "Ga", "Ga", "Ga", "O", "O", "O", "O", "O", "O", "Ga", "Ga", "Ga", "Ga", "O", "O", "O", "O", "O", "O", "Ga", "Ga", "Ga", "Ga", "O", "O", "O", "O", "O", "O", "Ga", "Ga", "Ga", "Ga", "O", "O", "O", "O", "O", "O", "Ga", "Ga", "Ga", "Ga", "O", "O", "O", "O", "O", "O", "Ga", "Ga", "Ga", "Ga", "O", "O", "O", "O", "O", "O", "Ga", "Ga", "Ga", "Ga", "O", "O", "O", "O", "O", "O", "Ga", "Ga", "Ga", "Ga", "O", "O", "O", "O", "O", "O", "Ga", "Ga", "Er", "O", "Er", "Zn", "Zn", "Zn", "Zn", "Zn", "Zn", "Zn", "Zn", "Zn", "Zn", "Zn", "Zn", "Zn", "Zn", "Zn", "Zn", "Er", "Zn", "Zn", "Zn", "Zn", "Zn", "Zn", "Zn", "Zn", "Zn", "Zn", "Zn", "Zn", "Er"], "cartesian_positions_angstrom": [[0.658, 6.128, -14.726], [0.458, 1.706, -14.338], [2.083, 8.403, -14.25], [4.305, 3.959, -13.725], [1.854, 3.954, -13.689], [3.197, 6.168, -13.692], [4.715, 8.177, -12.919], [3.045, 1.724, -12.924], [0.589, 2.578, -11.985], [2.246, 7.756, -11.963], [-0.003, 5.729, -10.792], [2.489, 1.427, -10.49], [0.03, 2.81, -9.695], [2.463, 7.252, -9.668], [4.168, 4.452, -9.08], [4.26, 7.075, -9.049], [1.508, 5.692, -9.068], [4.017, 1.405, -8.937], [1.757, 2.763, -8.887], [1.701, 0.133, -8.879], [2.494, 4.313, -8.124], [4.969, -0.006, -8.095], [-0.006, 5.746, -7.625], [2.485, 1.446, -7.574], [3.244, 5.638, -6.778], [0.749, 7.288, -6.745], [0.959, 4.33, -6.743], [3.467, 8.625, -6.713], [3.258, 3.015, -6.706], [0.758, 1.306, -6.677], [0.005, 2.883, -5.894], [2.482, 7.188, -5.902], [4.978, 0.005, -5.294], [2.496, 4.311, -5.308], [1.732, 8.496, -4.477], [4.224, 1.568, -4.466], [1.512, 2.885, -4.477], [4.227, 4.195, -4.481], [1.741, 5.878, -4.49], [4.005, 7.19, -4.483], [2.492, 1.439, -3.657], [0.0, 5.755, -3.657], [0.0, 2.878, -3.064], [2.492, 7.194, -3.064], [0.757, 4.445, -2.24], [3.249, 2.75, -2.24], [0.979, 1.439, -2.24], [3.249, 0.128, -2.24], [0.757, 7.066, -2.24], [3.471, 5.755, -2.24], [2.492, 4.316, -1.417], [0.0, 0.0, -1.417], [2.492, 1.439, -0.823], [0.0, 5.755, -0.823], [4.228, 1.311, 0.0], [1.736, 3.006, 0.0], [4.005, 4.316, 0.0], [1.736, 5.627, 0.0], [4.228, 7.322, 0.0], [1.513, 8.633, 0.0], [0.0, 2.878, 0.823], [2.492, 7.194, 0.823], [2.492, 4.316, 1.417], [4.984, 8.633, 1.417], [3.249, 5.884, 2.24], [0.757, 4.188, 2.24], [3.471, 2.878, 2.24], [0.757, 1.567, 2.24], [3.249, 8.505, 2.24], [0.979, 7.194, 2.24], [0.0, 5.755, 3.064], [2.492, 1.439, 3.064], [0.0, 2.878, 3.657], [2.492, 7.194, 3.657], [1.737, 2.748, 4.486], [4.226, 4.442, 4.49], [1.514, 5.754, 4.487], [4.227, 7.06, 4.485], [1.733, 0.127, 4.482], [4.004, 1.442, 4.485], [2.489, 4.315, 5.31], [4.982, 8.631, 5.301], [-0.0, 5.747, 5.906], [2.492, 1.438, 5.902], [3.474, -0.007, 6.709], [0.759, 1.313, 6.725], [0.975, 4.304, 6.729], [0.758, 7.314, 6.727], [3.245, 5.617, 6.737], [3.245, 3.008, 6.749], [0.002, 2.875, 7.549], [2.492, 7.189, 7.547], [4.978, 8.618, 8.131], [2.498, 4.318, 8.153], [1.738, 8.508, 8.934], [4.222, 1.552, 8.952], [3.975, 7.194, 8.949], [1.522, 2.876, 9.012], [1.689, 5.82, 9.005], [4.245, 4.197, 9.031], [2.496, 1.402, 9.824], [4.928, 5.8, 9.909], [0.008, 2.809, 10.35], [2.465, 7.218, 10.358], [0.776, 7.038, 11.122], [3.261, 2.726, 11.161], [3.415, 5.801, 11.192], [0.962, 1.384, 11.217], [3.251, 0.11, 11.24], [0.64, 4.202, 11.571], [2.474, 4.355, 11.674], [0.009, 8.492, 12.011], [2.473, 1.533, 12.947], [2.725, 3.805, 13.477], [4.931, 4.161, 13.782], [1.234, 7.473, 14.063], [3.639, 7.57, 14.266], [4.971, 1.117, 14.459], [2.454, 5.48, 14.938], [0.055, 6.432, 16.053], [1.38, 0.109, 16.488], [0.075, 2.282, 16.645], [3.862, 0.066, 16.728], [3.79, 4.411, 16.887], [1.27, 4.409, 16.9], [2.532, 6.621, 17.356], [2.548, 2.224, 17.691], [0.05, 3.53, 19.115], [2.543, 4.674, 19.117], [0.068, 0.958, 19.021], [2.531, 8.533, 19.006], [0.045, 6.575, 19.152], [2.552, 2.233, 20.33], [2.541, 6.566, 21.018], [3.792, 4.403, 21.362], [1.295, 4.398, 21.347], [3.785, 0.091, 21.284], [1.283, 0.086, 21.268], [0.053, 2.236, 21.607], [0.056, 6.566, 22.268], [2.595, 7.755, 23.429], [-0.064, 0.29, 23.604], [2.545, 5.239, 23.619], [0.077, 4.142, 23.618], [2.545, 2.255, 23.434]]}}], "notes_on_the_results": {"notes": ["in cell 1 one or more of the contact's atoms have at least four O neighbours, as in their oxide, which the mixed layer's thickness can miss; the barrier is that of this reacted interface", "at electron barriers under 0.27 eV the Fermi level is inside r²SCAN's own conduction band, whose electrons may hold the barrier up", "the search could add or remove atoms at the chemical potentials given, as if from a reservoir, and the interface energy includes what that gained; had the two crystals been their only source, with pure elements left over, the same cells would give 0.99 J/m², or less if those elements reacted in turn"]}, "run_times": ["structure search with the learned potential PET-MAD (145 atoms): 639 s on 16 vCPUs (AMD EPYC).", "r²SCAN relaxation in our DFT code (145 atoms): 207 s on 16 vCPUs (Intel Xeon).", "r²SCAN single point in our DFT code (145 atoms): 1,321 s on 16 vCPUs (Intel Xeon)."]}